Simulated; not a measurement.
{"formula": "C13H13NO4", "space_group": "P-1", "property": "spin–orbit splittings at the band edges", "method": {"name": "r²SCAN with spin–orbit coupling", "program": "dft", "known_error": "In our tests on 11 semiconductors with no atom heavier than tellurium, r²SCAN's split-off energies were typically 5% under the measured ones (in Carrier and Wei, arXiv:cond-mat/0403409), while its gaps are usually too narrow, and its spin splittings have had only one test against measurement (Sakano et al., arXiv:1205.3005)."}, "notes": ["The bands, and so the gap, were made self-consistent with spin–orbit coupling, with no atom moved.", "The crystal has an inversion, which with time reversal keeps every level twofold, so no band's spins are split.", "Coordinates of k are in the reciprocal axes of the conventional cell.", "The remaining notes are on the crystal's structure and ground state.", "In a crystal of molecules, the gap in r²SCAN+rVV10 was typically 35 to 45% narrower than by G₀W₀ in our tests."], "structure": {"cell": {"a": 6.839, "b": 7.067, "c": 11.562, "alpha": 85.63, "beta": 78.61, "gamma": 83.3}, "sites": [["C", "2i", 0.0423, 0.3376, 0.1759], ["C", "2i", 0.0787, 0.84, 0.3522], ["C", "2i", 0.0755, 0.3243, 0.2905], ["C", "2i", 0.2095, 0.7601, 0.1567], ["C", "2i", 0.1915, 0.2667, 0.0839], ["C", "2i", 0.251, 0.7567, 0.3883], ["C", "2i", 0.2578, 0.2385, 0.3163], ["C", "2i", 0.3834, 0.674, 0.1886], ["C", "2i", 0.3744, 0.1857, 0.1085], ["C", "2i", 0.4081, 0.6722, 0.306], ["C", "2i", 0.3973, 0.9275, 0.7497], ["C", "2i", 0.4098, 0.1685, 0.2242], ["C", "2i", 0.4021, 0.4174, 0.6598], ["H", "2i", 0.039, 0.6215, 0.6375], ["H", "2i", 0.0506, 0.0936, 0.5896], ["H", "2i", 0.0989, 0.5982, 0.8452], ["H", "2i", 0.0699, 0.0891, 0.7875], ["H", "2i", 0.1799, 0.7673, 0.0678], ["H", "2i", 0.2259, 0.1755, 0.9267], ["H", "2i", 0.2648, 0.7626, 0.4797], ["H", "2i", 0.2737, 0.371, 0.7231], ["H", "2i", 0.3894, 0.3817, 0.5718], ["H", "2i", 0.4195, 0.1506, 0.4262], ["H", "2i", 0.3935, 0.5728, 0.6623], ["H", "2i", 0.5011, 0.6084, 0.1224], ["H", "2i", 0.4924, 0.1311, 0.0385], ["O", "2i", 0.1504, 0.2812, 0.9728], ["O", "2i", 0.2819, 0.2215, 0.4295], ["O", "2i", 0.2662, 0.9948, 0.8348], ["O", "2i", 0.3707, 0.9389, 0.6441], ["N", "2i", 0.0626, 0.8407, 0.2386]], "relaxed_in": "r²SCAN+rVV10", "starting_structure": "a measured one from the Crystallography Open Database"}, "values": {"r²SCAN_gap_without_the_coupling_eV": 2.44, "r²SCAN_gap_with_the_coupling_eV": 2.44, "valence_top_at": "near k = (0.01, 0.25, −0.08)", "conduction_bottom_at": "zone-boundary point k = (0, 0.5, 0)", "valence_spin_splitting_meV": 0, "valence_spin_splitting_coefficient_α_eV_Å": 0, "conduction_spin_splitting_meV": 0, "conduction_spin_splitting_coefficient_α_eV_Å": 0}, "ground_state": {"method": "r²SCAN+rVV10", "program": "dft", "energy_above_hull_meV_per_atom": 172, "magnetic_order": "none"}, "notes_on_the_results": {"notes": ["Without the coupling, neither edge is a threefold level that lies clear of the other bands, so no split-off energy is given.", "The remaining notes are on the crystal's structure and ground state.", "Its volume ends 8% smaller than in the measured structure from which it began. The calculation leaves out thermal and zero-point expansion."]}, "run_times": {"this_property": ["r²SCAN single point, 2 runs (62 atoms): 8 s (24 k-points) and 22 s (84 k-points) on 16 vCPUs (Intel Xeon).", "r²SCAN single point with band energies, 2 runs (62 atoms, 24 k-points): 11 s (bands at 38 k-points) and 33 s (bands at 103 k-points) on 16 vCPUs.", "r²SCAN+SOC single point with band energies (62 atoms, 24 k-points, with a search for the band edges over many further k-points): 18 s on 16 vCPUs (AMD EPYC).", "Together these used 25 vCPU-minutes."]}}